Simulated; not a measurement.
{"formula": "CuIrSiS4", "space_group": "Imma", "property": "band gap", "method": {"name": "HSE06, without phonons or spin–orbit coupling, but for the values that name the coupling", "program": "dft", "known_error": "In our tests on nine compounds of Pd, Pt or Ir without moments, none an oxide, fluoride or chloride, HSE06 missed the measured gap by 0.3 eV on average, either way."}, "notes": ["In our tests on eight semiconductors of Ru or Ir, HSE06's gaps were 0.3 eV wider than measured on average, and r²SCAN's were the nearer in six.", "The change that spin–orbit coupling makes to the gap is from HSE06 made self-consistent with it."], "values": {"band_gap_eV": 2.06, "gap_type": "direct", "valence_top_at": "Γ", "conduction_bottom_at": "Γ", "least_direct_gap_eV": 2.06, "band_gap_with_spin_orbit_eV": 2.06, "least_direct_gap_with_spin_orbit_eV": 2.06}, "structure": {"cell": {"a": 6.84, "b": 7.052, "c": 9.648}, "sites": [["Cu", "4e", 0, 0.25, 0.6207], ["Si", "4c", 0.25, 0.25, 0.25], ["Ir", "4a", 0, 0, 0], ["S", "8h", 0, -0.02, 0.7559], ["S", "8i", 0.2284, 0.25, 0.0139]], "relaxed_in": "r²SCAN", "starting_structure": "a guess, made by putting other elements into a known structure and scaling its cell"}, "ground_state": {"method": "r²SCAN", "program": "dft", "energy_above_hull_meV_per_atom": 0, "band_gap_eV": 1.4, "band_gap_with_spin_orbit_eV": 1.4, "magnetic_order": "none"}, "run_times": {"this_property": ["HSE06 single point with band energies, 2 runs (14 atoms): 15 s (16 k-points, bands at 1 k-point) and 32 s (4×4×4 k-mesh, bands at 3 k-points) on 16 vCPUs (AMD EPYC).", "HSE06+SOC single point with band energies (14 atoms, 16 k-points, bands at 1 k-point): 76 s on 16 vCPUs (AMD EPYC).", "Together these used 33 vCPU-minutes."]}}